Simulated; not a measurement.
{"material": "amorphous SiO₂/largely crystalline HfO₂ with an oxide layer of Ga, at 10.9×10¹⁴ cations/cm²", "family": "thinner and thicker dipole layers between amorphous silica and largely crystalline hafnia", "design": {"dopant": "Ga", "codopant": null, "share": 50, "cations": 12}, "added_cations_1e14_per_cm2": {"Ga": 10.88}, "method": "Learned potentials made this structure. NEP89 quenched the two films, and PET-MAD relaxed them, and then, with every mass set to 25 u, melted the middle of the stack at 5000 K, held it at 3200 K for 4.5 ps, cooled it to 1400 K in 9 ps and then to 100 K, and relaxed it. r²SCAN at 500 eV (PAW, Γ point, dipole correction) then relaxed it for up to 12 steps, towards 0.12 eV/Å. Atoms tagged 0 stayed where the potentials put them, and those tagged 2 moved as one body. The undoped stacks' and crystalline oxides' values were calculated beforehand in the DFT code, with the same PAW files. A threshold shift is the vacuum step of a blank, which is the same stack with a layer of HfO₂, less this stack's. The blank's layer has as many cations as this one. What HSE06 adds to the blank is taken from a blank with eight. No cell was tested for whether bonds still join the silica to the hafnia.", "check_against_measurements": "At this dose the method failed its check. With La, Al and Y, mean shifts from the blank were 0.37 V off, where predicting no shift gives 0.29, though the three came out in the measured order. From the stack with no layer, which wasn't the check's zero, they were 0.20 V off. The measured values were interpolated or scaled from other doses, and the other elements and quantities are unchecked at this one. No measured shift was compared for Ga.", "limits": "There is no silicon channel, gate metal or fixed charge, and the layer was put at the interface by hand. The potentials have no explicit long-range electrostatics. PET-MAD's energies favour large dipoles more than r²SCAN's do, so it probably exaggerates differences between layers. The slab's free faces can set its gap. The melt's height is fixed by an assumed volume for each oxide, which the added thickness mostly repeats.", "note": "This is one small glass. Its step scatters from glass to glass by 0.6 to 1.2 V, depending on the layer, so only the mean of many is a prediction. A state's shares are as the DFT code divides it among the atoms, and another division would give other shares.", "zero_of_the_shifts": "The blank only adds HfO₂ to HfO₂, which should shift nothing, yet its vacuum step lies 0.41 ± 0.05 V from that of the stack with no layer, for an unknown cause. So the zero of these shifts is unsure by about that much, and those from the blank were mostly more negative than the measured ones.", "threshold_shift_of_all_cells_V": {"mean": 0.132, "standard_error": 0.076, "cells": 128, "mean_from_the_stack_with_no_layer": 0.542}, "r2SCAN": {"vacuum_step_hafnia_less_silica_eV": -0.322, "slab_gap_eV": 3.121, "highest_filled_state_shares": {"O": 0.95, "Si": 0.0, "Hf": 0.05, "Ga": 0.0}, "lowest_empty_state_shares": {"O": 0.58, "Si": 0.09, "Hf": 0.03, "Ga": 0.3}, "threshold_shift_V": -1.455, "largest_force_left_eV_per_angstrom": 0.064, "dopants": {"Ga": {"effective_coordination_number": 4.17, "oxygen_bond_angstrom": 1.875, "share_of_its_oxygens_on_Si": 0.42, "share_of_its_oxygens_on_Hf": 0.53}}, "Si_O_Si_bridges": 39, "oxygens_on_one_Si": 18, "O_O_bonds": 0}, "structure_from_the_learned_potentials": {"cell_angstrom": [10.5, 10.5, 30.0], "elements": "O O O Si O O Si Si O O O O O O Si O O Si Si O O O Si O O Si Si Si Si O O O Si Si O O O O O O O O O Si O Si O O O O O O Si Si Si O Si O Si O Si O O Si O Si Si O O O O O O O Hf O O O Hf O O O Hf O O O O Hf Hf Hf O Hf Hf Hf O Hf Hf O Hf O Hf Hf O O O Hf Hf O O O O O Hf O O O Hf O O O Hf Hf O Hf O Hf Hf O O O O O O O O O Hf O O O O O O O Ga O O Ga Ga O Ga O O O Ga O O O Ga Ga Ga O O O O O O Ga O Ga O Ga Ga O", "tags": "001010111011001110000110000011110101011110001100110011000111111100001100212122211211121222112121112111212212211112122212222121111112221122221212111111111111111111111111111111", "positions_angstrom": [[1.993, 1.491, 9.041], [4.124, 2.274, 7.644], [5.386, 3.68, 16.532], [9.264, 4.665, 6.12], [8.304, 0.417, 10.866], [5.684, 2.677, 5.612], [6.144, 9.934, 9.042], [3.366, 1.253, 13.494], [10.373, 2.037, 10.939], [8.797, 4.752, 7.674], [7.062, 6.217, 11.485], [1.032, 5.872, 10.03], [2.145, 7.383, 8.104], [10.11, 0.345, 8.796], [5.141, 4.36, 10.014], [0.034, 10.092, 11.558], [4.003, 1.429, 11.989], [0.971, 0.713, 8.033], [4.201, 2.12, 6.038], [4.209, 0.537, 5.676], [8.827, 8.846, 6.129], [3.102, 7.578, 14.403], [9.833, 0.568, 10.433], [0.707, 1.694, 6.75], [6.186, 9.282, 6.109], [2.077, 8.446, 6.871], [9.853, 7.606, 6.439], [4.667, 9.713, 6.497], [5.546, 1.55, 11.489], [5.024, 7.904, 12.001], [4.812, 5.918, 10.396], [6.408, 4.498, 9.024], [0.854, 7.152, 9.068], [9.602, 3.39, 11.313], [7.365, 2.613, 7.743], [5.76, 3.362, 11.259], [4.688, 10.034, 8.085], [2.15, 8.848, 12.397], [2.29, 5.797, 12.546], [0.998, 8.454, 10.007], [1.166, 9.292, 14.88], [10.065, 7.369, 8.065], [2.804, 2.816, 5.465], [7.881, 3.848, 8.661], [5.794, 0.674, 10.114], [8.549, 9.59, 15.268], [1.689, 9.894, 7.476], [1.978, 3.761, 7.742], [0.142, 4.474, 11.91], [3.73, 3.622, 9.727], [3.549, 8.567, 6.196], [7.71, 10.076, 8.132], [2.503, 9.049, 13.979], [0.894, 5.86, 11.664], [2.926, 2.761, 8.611], [8.186, 3.61, 5.446], [1.425, 3.113, 6.357], [6.217, 8.403, 9.769], [0.579, 7.953, 18.782], [8.641, 5.271, 16.687], [5.875, 7.167, 10.834], [10.245, 3.312, 15.132], [9.596, 0.195, 16.02], [0.769, 8.677, 11.571], [9.304, 6.249, 5.703], [7.235, 2.443, 6.121], [7.643, 9.903, 6.522], [7.726, 0.898, 5.83], [8.758, 3.736, 9.975], [4.376, 5.405, 13.951], [0.268, 4.088, 5.786], [0.856, 7.983, 5.888], [8.269, 4.874, 24.501], [1.844, 4.769, 19.953], [1.725, 3.121, 24.125], [1.897, 1.338, 16.511], [8.267, 1.375, 24.497], [0.254, 10.123, 22.74], [9.64, 8.372, 23.026], [9.115, 1.369, 20.832], [7.084, 10.012, 15.692], [0.252, 3.124, 22.738], [0.468, 1.406, 14.971], [6.541, 0.665, 20.563], [4.215, 1.574, 20.975], [2.976, 10.129, 22.542], [7.068, 8.236, 20.405], [1.726, 10.122, 24.127], [1.726, 6.621, 24.121], [6.976, 6.622, 24.129], [2.744, 4.706, 16.064], [3.935, 2.293, 16.549], [4.392, 8.374, 23.024], [4.477, 10.172, 20.319], [3.02, 8.374, 24.493], [8.26, 10.028, 20.356], [8.574, 6.723, 20.386], [7.13, 5.892, 19.161], [6.972, 3.122, 24.126], [8.394, 3.322, 19.107], [7.282, 2.529, 20.616], [0.002, 3.587, 19.531], [0.577, 1.373, 24.553], [8.639, 9.429, 13.669], [3.02, 4.872, 24.492], [9.64, 1.372, 23.026], [2.474, 5.26, 17.975], [5.829, 8.376, 24.554], [5.502, 3.121, 22.736], [10.27, 2.018, 18.088], [1.322, 7.402, 17.371], [0.307, 9.563, 18.639], [6.932, 4.181, 17.84], [2.978, 6.624, 22.538], [4.178, 4.974, 20.97], [5.504, 6.624, 22.739], [4.387, 1.372, 23.026], [0.579, 4.875, 24.551], [9.557, 4.941, 20.854], [8.228, 10.123, 22.542], [6.975, 10.122, 24.126], [9.638, 4.873, 23.026], [8.27, 8.372, 24.499], [3.327, 3.255, 20.314], [0.579, 8.37, 24.552], [5.698, 7.446, 19.084], [1.346, 0.761, 18.455], [5.901, 3.328, 19.397], [0.634, 6.102, 15.028], [1.534, 7.49, 19.971], [6.96, 8.21, 17.665], [8.226, 6.622, 22.543], [0.254, 6.622, 22.732], [5.828, 4.872, 24.55], [1.451, 2.212, 19.97], [3.966, 2.299, 14.537], [4.391, 4.872, 23.022], [5.826, 1.372, 24.552], [2.973, 3.118, 22.538], [3.018, 1.374, 24.501], [5.091, 0.933, 17.102], [8.224, 3.126, 22.542], [3.896, 6.446, 18.769], [5.506, 10.124, 22.733], [8.132, 0.4, 12.714], [6.979, 4.353, 14.164], [0.521, 4.607, 17.847], [3.924, 6.808, 12.827], [3.019, 6.583, 20.602], [4.313, 8.166, 20.838], [7.982, 6.95, 16.932], [7.84, 2.699, 16.416], [8.438, 3.455, 12.433], [5.214, 9.37, 18.686], [2.451, 5.662, 14.575], [9.509, 8.477, 20.953], [6.258, 5.99, 16.659], [6.495, 1.219, 12.715], [10.319, 4.811, 16.174], [7.004, 4.583, 12.327], [8.322, 3.032, 14.586], [7.887, 0.195, 18.384], [0.128, 7.249, 12.096], [9.128, 1.512, 13.855], [2.951, 0.024, 19.214], [3.598, 10.216, 14.068], [1.735, 1.394, 13.483], [8.745, 1.401, 17.34], [3.281, 3.379, 18.263], [0.482, 7.818, 15.779], [9.608, 7.185, 18.692], [5.594, 5.0, 15.267], [6.344, 10.092, 17.371], [9.133, 8.12, 15.868]]}, "structure_after_r2SCAN": {"cell_angstrom": [10.5, 10.5, 30.0], "elements": "O O O Si O O Si Si O O O O O O Si O O Si Si O O O Si O O Si Si Si Si O O O Si Si O O O O O O O O O Si O Si O O O O O O Si Si Si O Si O Si O Si O O Si O Si Si O O O O O O O Hf O O O Hf O O O Hf O O O O Hf Hf Hf O Hf Hf Hf O Hf Hf O Hf O Hf Hf O O O Hf Hf O O O O O Hf O O O Hf O O O Hf Hf O Hf O Hf Hf O O O O O O O O O Hf O O O O O O O Ga O O Ga Ga O Ga O O O Ga O O O Ga Ga Ga O O O O O O Ga O Ga O Ga Ga O", "tags": "001010111011001110000110000011110101011110001100110011000111111100001100212122211211121222112121112111212212211112122212222121111112221122221212111111111111111111111111111111", "positions_angstrom": [[1.993, 1.491, 9.041], [4.124, 2.274, 7.644], [5.174, 3.678, 16.459], [9.264, 4.665, 6.12], [8.22, 0.427, 10.79], [5.684, 2.677, 5.612], [6.133, 9.958, 9.05], [3.207, 1.271, 13.427], [10.31, 2.014, 10.947], [8.797, 4.752, 7.674], [6.989, 6.24, 11.471], [0.976, 5.853, 10.001], [2.145, 7.383, 8.104], [10.11, 0.345, 8.796], [5.119, 4.384, 9.986], [-0.083, 10.054, 11.529], [3.893, 1.453, 11.936], [0.971, 0.713, 8.033], [4.201, 2.12, 6.038], [4.209, 0.537, 5.676], [8.827, 8.846, 6.129], [2.996, 7.603, 14.393], [9.765, 0.563, 10.415], [0.707, 1.694, 6.75], [6.186, 9.282, 6.109], [2.077, 8.446, 6.871], [9.853, 7.606, 6.439], [4.667, 9.713, 6.497], [5.44, 1.582, 11.459], [4.928, 7.918, 11.953], [4.777, 5.95, 10.305], [6.41, 4.497, 9.021], [0.854, 7.152, 9.068], [9.555, 3.376, 11.319], [7.365, 2.613, 7.743], [5.697, 3.378, 11.234], [4.688, 10.034, 8.085], [2.044, 8.834, 12.385], [2.199, 5.864, 12.495], [0.993, 8.447, 10.002], [1.017, 9.288, 14.829], [10.065, 7.369, 8.065], [2.804, 2.816, 5.465], [7.881, 3.848, 8.661], [5.726, 0.709, 10.085], [8.371, 9.572, 15.165], [1.689, 9.894, 7.476], [1.978, 3.761, 7.742], [0.105, 4.455, 11.903], [3.711, 3.643, 9.71], [3.549, 8.567, 6.196], [7.71, 10.076, 8.132], [2.377, 9.064, 13.968], [0.807, 5.858, 11.63], [2.926, 2.761, 8.611], [8.186, 3.61, 5.446], [1.425, 3.113, 6.357], [6.198, 8.434, 9.772], [0.346, 7.954, 18.679], [8.443, 5.283, 16.571], [5.813, 7.19, 10.811], [10.06, 3.303, 15.04], [9.416, 0.175, 15.915], [0.678, 8.66, 11.55], [9.304, 6.249, 5.703], [7.235, 2.443, 6.121], [7.643, 9.903, 6.522], [7.726, 0.898, 5.83], [8.771, 3.74, 9.954], [4.231, 5.411, 13.872], [0.268, 4.088, 5.786], [0.856, 7.983, 5.888], [7.964, 4.905, 24.392], [1.566, 4.783, 19.838], [1.419, 3.152, 24.016], [1.691, 1.355, 16.42], [7.961, 1.405, 24.388], [-0.052, 10.153, 22.631], [9.334, 8.402, 22.917], [8.831, 1.382, 20.72], [6.9, 9.988, 15.566], [-0.054, 3.154, 22.629], [0.305, 1.396, 14.886], [6.263, 0.683, 20.419], [3.956, 1.599, 20.873], [2.671, 10.16, 22.433], [6.796, 8.25, 20.3], [1.42, 10.153, 24.018], [1.42, 6.651, 24.012], [6.671, 6.652, 24.02], [2.548, 4.703, 15.97], [3.726, 2.285, 16.485], [4.086, 8.405, 22.914], [4.264, 10.215, 20.193], [2.714, 8.405, 24.384], [7.985, 10.037, 20.26], [8.314, 6.745, 20.279], [6.879, 5.91, 19.047], [6.667, 3.152, 24.017], [8.148, 3.317, 18.993], [7.017, 2.551, 20.507], [-0.257, 3.607, 19.424], [0.271, 1.404, 24.444], [8.48, 9.39, 13.568], [2.714, 4.902, 24.383], [9.334, 1.403, 22.917], [2.234, 5.252, 17.883], [5.523, 8.406, 24.445], [5.196, 3.152, 22.626], [10.042, 2.038, 17.969], [1.103, 7.381, 17.283], [0.114, 9.567, 18.526], [6.713, 4.195, 17.75], [2.673, 6.654, 22.428], [3.886, 4.996, 20.856], [5.199, 6.654, 22.63], [4.081, 1.402, 22.917], [0.273, 4.906, 24.442], [9.265, 4.954, 20.737], [7.922, 10.153, 22.433], [6.669, 10.153, 24.017], [9.332, 4.903, 22.917], [7.964, 8.403, 24.39], [3.036, 3.254, 20.234], [0.273, 8.4, 24.443], [5.44, 7.465, 18.979], [1.111, 0.783, 18.368], [5.664, 3.357, 19.287], [0.464, 6.113, 14.915], [1.282, 7.514, 19.884], [6.735, 8.208, 17.562], [7.921, 6.653, 22.434], [-0.052, 6.652, 22.623], [5.522, 4.903, 24.441], [1.172, 2.226, 19.894], [3.765, 2.338, 14.467], [4.085, 4.903, 22.912], [5.52, 1.402, 24.443], [2.667, 3.148, 22.43], [2.713, 1.404, 24.392], [4.919, 0.93, 16.956], [7.918, 3.156, 22.433], [3.644, 6.462, 18.659], [5.2, 10.154, 22.624], [8.001, 0.376, 12.636], [6.82, 4.309, 14.102], [0.292, 4.6, 17.721], [3.829, 6.864, 12.824], [2.761, 6.606, 20.496], [4.042, 8.207, 20.714], [7.751, 6.948, 16.811], [7.63, 2.67, 16.306], [8.36, 3.484, 12.393], [4.964, 9.377, 18.552], [2.299, 5.686, 14.505], [9.238, 8.506, 20.838], [6.061, 5.996, 16.528], [6.386, 1.225, 12.675], [10.115, 4.821, 16.05], [6.932, 4.609, 12.302], [8.16, 2.986, 14.521], [7.667, 0.178, 18.272], [0.002, 7.234, 12.027], [8.993, 1.492, 13.747], [2.803, 0.177, 19.012], [3.464, 10.241, 14.018], [1.576, 1.371, 13.391], [8.532, 1.379, 17.232], [3.042, 3.373, 18.177], [0.282, 7.81, 15.69], [9.375, 7.198, 18.594], [5.419, 4.955, 15.175], [6.132, 10.061, 17.238], [8.936, 8.102, 15.767]]}, "run_times": ["melt and quench of 2 cells with the learned potential PET-MAD, 64 runs (174 atoms): 2,351 to 6,699 s each on 4 vCPUs (AMD EPYC, Intel Xeon).", "r²SCAN relaxation, 128 runs (174 atoms): 99 to 1,350 s each on 16 vCPUs (AMD EPYC, Intel Xeon).", "HSE06 single point, 4 runs (174 atoms): 418 to 975 s each on 16 vCPUs (AMD EPYC, Intel Xeon)."]}